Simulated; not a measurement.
{"formula": "LaFeO3", "space_group": "Pnma", "property": "relaxed structure and ground state", "method": {"name": "PBEsol", "program": "VASP 6.6.1", "in_general": "The crystal is relaxed with density functional theory in VASP, a plane-wave PAW code, using PBEsol, a GGA functional, with spin. DFT starts from a learned potential's guess (PET-MAD or PET-OMat) where that lies near the starting structure, and from the starting structure too where the guess goes far. A few collinear magnetic orders are tried wherever a moment survives, and the relaxation keeps the starting symmetry unless such an order lowers it. All this is at 0 K, for perfectly ordered crystals, without zero-point energy, spin–orbit coupling, a Hubbard U or long-range dispersion forces. VASP gives the energies, forces and stresses, and our own optimiser moves the atoms and the cell, with the stress corrected for the finite cutoff.", "caveats": ["The ground state's runs didn't search the filling of the open d or f shell, so a state of lower energy, perhaps with a gap, may have been missed."]}, "structure": {"cell": {"a": 5.39, "b": 7.62, "c": 5.441}, "sites": [["La", "4c", 0.0127, 0.25, 0.497], ["Fe", "4a", 0, 0, 0], ["O", "4c", 0.4973, 0.25, 0.5545], ["O", "8d", 0.2362, 0.5288, 0.7363]], "relaxed_in": "PBEsol", "starting_structure": "a measured one from the Crystallography Open Database", "before_relaxation": {"space_group": "Pnma", "cell": {"a": 5.565, "b": 7.852, "c": 5.555}, "sites": [["La", "4c", 0.0289, 0.25, 0.4933], ["Fe", "4a", 0, 0, 0], ["O", "4c", 0.486, 0.25, 0.5741], ["O", "8d", 0.2173, 0.5394, 0.7182]]}}, "values": {"volume_Å3_per_atom": 11.17, "density_g_per_cm3": 7.22, "formation_energy_eV_per_atom": -2.476, "band_gap_eV": 0.0, "magnetic_order": "ferromagnetic", "net_spin_moment_μB_per_formula_unit": 2.89, "largest_atomic_spin_moment_μB": 2.38}, "measured": ["Measured at 275 K: a = 5.565 Å, b = 7.852 Å and c = 5.555 Å (Dixon et al., Journal of Solid State Chemistry, 2015; COD 1561805). The relaxed volume is 7.9% smaller. In the measured cell, the relaxed fractional coordinates put every atom within 0.17 Å of its measured place."], "notes_on_the_results": {"notes": ["Relaxed LaFeO₃: space group Pnma, 20 atoms in the primitive cell, 11.17 Å³ per atom, 7.22 g/cm³", "Neighbours: La has 12 O at 2.44 to 3.00 Å [LaO₁₂ cuboctahedron]. Fe has 6 O at 1.93 Å [FeO₆ octahedron]. O1 has 2 Fe at 1.93 Å (162° apart) and 4 La at 2.44 to 3.00 Å. O2 has 2 Fe at 1.93 Å (166° apart) and 4 La at 2.50 to 2.97 Å. The shortest La–Fe distance is 3.24 Å, La–La 3.81 Å and Fe–Fe 3.81 Å.", "Formation energy: −2.476 eV per atom, from double hcp La (space group P6_3/mmc), hcp Fe (space group P6_3/mmc, antiferromagnetic in PBEsol, unlike the real metal; PBEsol puts this form 36 meV per atom lower than bcc Fe) and O₂ molecules.", "Magnetism: ferromagnetic, with a net moment of 2.89 μB per formula unit (μ₀M = 0.602 T). The pairs that O bridges at over 140° are Fe–O–Fe at 3.81 Å (162°) and 3.83 Å (166°). The moments within atomic spheres, whose radii are about 0.4 of each atom's shortest bond and so grow with it, are Fe 2.38, O1 0.08, O2 0.08 μB.", "This is the lowest state found from 22 collinear starts. On the structure relaxed from parallel spins, rougher runs with fewer k-points give the states these energies in meV per Fe, by the share of Fe–Fe pairs that are opposed: parallel, 0; half at 3.81 Å, none at 3.83 Å and 2/5 at 5.40 Å, +47; none at 3.81 Å, half at 3.83 Å and 2/5 at 5.40 Å, +76; none at 3.81 Å, half at 3.83 Å and 3/5 at 5.40 Å, +78; all at 3.81 Å, all at 3.83 Å and none at 5.40 Å (1.2 μB on Fe), +382. With each relaxed and with the full k-points, the best other state lies 22 meV per Fe higher. The best other state turns over less often than the simplest orders do, as with two layers up and two down, or unevenly, as with one spin in four. The lowest of those simplest orders lies at +109 meV per Fe in the rougher runs. The list leaves out further states, from +109 up.", "Band gap (PBEsol): none, so it is a metal. The density of states at the Fermi level, averaged over about 0.1 eV, is 0.51 per eV per atom. Its spin polarisation is 64%, in favour of the minority spin."]}, "run_times": {"this_calculation": ["VASP, PBEsol single point, 29 runs: from 78 s (20 atoms, 72 k-points, light settings) to 96 min (40 atoms, 32 k-points, spin-polarised, light settings) on 32 vCPUs, summing to 8.0 h.", "The learned potential PET-OMat, finite-difference Hessian to precondition DFT's relaxation, 7 runs: from 8 s (20 atoms) to 17 s (40 atoms) on 4 vCPUs, summing to 1.7 min.", "VASP, PBEsol relaxation, 7 runs (spin-polarised): from 28 min (20 atoms, 90 k-points, 8 steps) to 4.3 h (40 atoms, 54 k-points, 10 steps) on 32 vCPUs, summing to 13 h.", "VASP, PBEsol single point with band energies (20 atoms, 240 k-points, bands at 126 k-points, spin-polarised): 18 min on 32 vCPUs (Intel Xeon).", "Together these used 668 vCPU-hours."]}}